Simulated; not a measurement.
{"formula": "AuIrF6", "space_group": "P-1", "property": "lattice thermal conductivity", "of": {"temperature_K": 600}, "method": {"name": "the phonons' Boltzmann equation by relaxation times, with three-phonon and isotope scattering but none by spins, and wave-like tunnelling between branches, on forces from r²SCAN+rVV10", "program": "The DFT code and phono3py 4.13, with our own scripts for the force constants", "known_error": "In our tests near 300 K, some in PBEsol, crystals that were too anharmonic for this method or had imaginary modes came out at 0.3 to 4 times the measured value."}, "notes": ["The crystal is taken as perfectly ordered, and any mixing of its elements on one kind of site, as in a solid solution, would usually lower the conductivity, and greatly if their masses differ widely.", "The forces are those of the ferromagnetic state that was calculated, at 0 K. Heat that the spins carry is left out, and so is their scattering of phonons. That scattering would lower the lattice's part, above all where the spins are disordered. In our test at 300 K, MnF₂, MnO and MnTe, and NiO and Fe₂O₃ with a U, came out at 0.7 to 1.4 times their measured conductivities, but Cr₂O₃ at 3.4 times.", "Wavevectors q are in the reciprocal axes of the conventional cell.", "The values leave out spin–orbit coupling.", "The remaining notes are on the crystal's structure and ground state.", "Without a U, the gap in r²SCAN+rVV10 of a compound with moments on an open d shell can be several times too narrow.", "The magnetic orders were compared without spin–orbit coupling, which is strong on Ir, and can change which is lowest.", "r²SCAN+rVV10 can choose the wrong magnetic order, or give one to a crystal that really has none."], "caution": "Some of these results are doubtful; see the notes after them.", "structure": {"cell": {"a": 5.016, "b": 4.876, "c": 5.435, "alpha": 105.66, "beta": 93.11, "gamma": 119.18}, "sites": [["Au", "1a", 0, 0, 0], ["Ir", "1f", 0.5, 0, 0.5], ["F", "2i", 0.129, 0.6041, 0.2828], ["F", "2i", 0.2556, 0.1403, 0.6984], ["F", "2i", 0.4493, 0.2007, 0.2459]], "relaxed_in": "r²SCAN+rVV10", "starting_structure": "a calculated one from the Alexandria database"}, "values": {"conductivity_W_per_m_K": null}, "ground_state": {"method": "r²SCAN+rVV10", "program": "dft", "energy_above_hull_meV_per_atom": 41, "magnetic_order": "ferromagnetic"}, "notes_on_the_results": {"notes": ["Those differ slightly, which adds to the error of any difference between the runs, and can by itself fail a check.", "The conductivity isn't settled, since the fitted force constants give imaginary phonons, among them one of 9i cm⁻¹ at q = (1/6, 0, −1/6) (in the Brillouin zone of P-1), with 38% of its kinetic energy on Ir, 38% on Au and 24% on F, which may be the fit's error or a real instability.", "With the imaginary modes simply left out, phono3py gives 1.8 W/(m K) at 600 K, as a mean over directions, with principal values from 0.92 to 2.5. That is by relaxation times and tunnelling, and without four-phonon scattering. It may be far off, and counts as no value. In our test in DFT, five real crystals with modes of up to 110i cm⁻¹ came out at 0.3 to 1.9 times their measured conductivities.", "A separate calculation of its harmonic spectrum, by frozen waves, found no imaginary mode at its own wavevectors."]}, "run_times": {"this_property": ["Drawing of randomly displaced supercells: 1 s on 4 vCPUs (AMD EPYC).", "r²SCAN+rVV10 single point, 180 runs (spin-polarised): from 12 s (24 atoms, 45 k-points) to 1.9 min (40 atoms, 36 k-points) on 16 vCPUs, summing to 2.1 h.", "r²SCAN+rVV10 single point, 2 runs (40 atoms, spin-polarised): 3.6 min (40 k-points) and 4.7 min (45 k-points) on 16 vCPUs (AMD EPYC).", "PBEsol+U single point, 4 runs (8 atoms, spin-polarised): from 8 s (48 k-points, light settings) to 11 s (100 k-points) on 4 vCPUs (AMD EPYC), summing to 37 s.", "PBEsol+U single point (8 atoms, 384 k-points, spin-polarised): 14 s on 16 vCPUs (AMD EPYC).", "PBEsol+U search for the lowest filling of the orbitals, 2 runs (8 atoms, 3×3×3 k-mesh, spin-polarised, light settings): 5 to 30 s each on 4 vCPUs (AMD EPYC).", "PBEsol+U relaxation, 3 runs (8 atoms, spin-polarised): from 10 s (180 k-points, 2 steps) to 21 s (180 k-points, 10 steps) on 16 vCPUs (AMD EPYC), summing to 48 s.", "PBEsol+U single point with band energies, 3 runs (8 atoms, 336 k-points, spin-polarised): from 14 s (bands at 46 k-points) to 32 s (bands at 547 k-points) on 16 vCPUs, summing to 60 s.", "PBEsol+U DFPT permittivity and Born charges with their ground state (8 atoms, 336 k-points, further k-points of its own for the field's response, spin-polarised): 85 s on 16 vCPUs (AMD EPYC).", "phono3py, harmonic phonons, after a fit of force constants to given forces (8 atoms, 1,331 q-points): 1.9 min on 16 vCPUs (AMD EPYC).", "phono3py, phonon Boltzmann transport by relaxation times with three-phonon scattering, after a fit of force constants to given forces (8 atoms, 1,331 q-points): 10 min on 16 vCPUs (AMD EPYC).", "Together these used 40 vCPU-hours."]}}